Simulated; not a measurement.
{"property": "hyperfine couplings of a paramagnetic defect, as ESR and ENDOR would see them", "host": "monoclinic ZrO₂", "formula": "ZrO2", "defect": "Sr on a site of Zr next to Ti on a site of Zr", "symbol": "Sr_Zr–Ti_Zr", "charge": -1, "spin_S": "1/2", "method": "Every coupling is calculated by DFT, and not measured, in the plane-wave PAW program VASP 6.6.1 (a patched build), with the tensors as in Szász, Hornos, Marsman and Gali (Phys. Rev. B 88, 075202). Each is under its method's name: the screened hybrid HSE06; DD-PBE0, an unscreened hybrid with a share of 1/ε∞ = 0.206 of exact exchange (with ε∞ from r²SCAN in our DFT code); the meta-GGA r²SCAN; or the GGA PBEsol. With less exact exchange a trapped carrier tends to spread further. The cell has 144 sites, on r²SCAN's lattice from our DFT code, with the Γ point alone, a cutoff of 400 eV and the PAW files O, Sr_sv_GW, Ti_sv and Zr_sv_GW. The starting structure and the spin came from an earlier search over sites, shapes and spins, in r²SCAN and HSE06 in our DFT code. HSE06 relaxed it at that spin, aiming at forces under 0.05 eV/Å. Each method was then made self-consistent at that one structure and spin, from HSE06's orbitals. The contact term includes VASP's perturbative term for the core's polarisation at O and Ti, which VASP finds with a GGA's potential in every method. It leaves out the frozen core's polarisation at Sr and Zr. The calculation is scalar-relativistic, with no spin–orbit coupling, and so has no g shift and no orbital term. It has no vibrations either. Nuclear spins, moments and abundances are from EasySpin's table, after Stone (IAEA INDC(NDS)-0658 and 0650).", "lab_check": "For nuclei other than transition-metal guests' own, the method passed its check against 73 measured couplings of 45 centres: HSE06's median error in a coupling's size was 7%, with 65 within 30%. DD-PBE0's was 7%, r²SCAN's 10% and PBEsol's 19%. HSE06's median error in 16 measured quadrupole couplings' sizes was 8%, and 58 of 71 centres had the point group of their source's model. Signs weren't checked, and many of the measured values were read from abstracts or from others' tables. Another 8 measured centres have no finished calculation.", "known_error": "In tests in HSE06 on a few centres, the largest coupling of the atom with the most spin changed by up to 7% in a cell twice as large (5 centres, in SiC, AlN, Si₃N₄ and HfO₂), by up to 3% with a higher cutoff and finer grids (9 centres), and by under 1% when relaxed further (10). In the first two of those tests, weaker couplings changed by up to 11% and 6%. All of those were at the Γ point. For five more centres in smaller cells of InGaZnO₄, In₂O₃ and ZnO, three of them at a mean-value point, the higher cutoff and finer grids changed none by over 4%. In narrower gaps the spin reaches further, and the errors are larger: for Se⁺ in Si, in PBEsol, 512 sites on a mesh changed the nearest Si's coupling by about 20%, and a weaker one by over a factor of two. Each PAW file was tested on a few small radicals or free ions, against all-electron X2C in PySCF in the same functional, with the coupling's operator by our own code. Each isotope below has VASP's error in a for the worst test with s-like spin, and for the worst with pure p or d spin, whose a comes from polarisation alone, where there was such a test. Those errors are percentages of the all-electron HSE06 value, and a positive one lies on the side away from zero. With p or d spin, much of r²SCAN's and PBEsol's difference from HSE06 in a is this error in the core's treatment, so b and the atoms' spins compare the functionals more fairly. The field gradients weren't tested in that way. Quadrupole couplings of B, Zn, Ga, Ge and In may be somewhat off. Searching 61 defects again, with three times the random moves, found a lower state at 7 of their 183 stable charges (4%).", "definitions": "Couplings are for H = S·A·I, with the state's whole spin S, and include the sign of the isotope's magnetic moment. The isotropic part a is the contact term. The axial part b is half of the dipolar principal value of largest size, so an axial tensor has a + 2b along its axis and a − b across it. At g = 2, 28.0 MHz splits a line by 1 mT. Vzz is the electric field gradient's principal value of largest size, and η is |Vxx − Vyy|/|Vzz|. In the methods other than HSE06, b and Vzz are from the principal values whose axes lie nearest to HSE06's. An atom's spin is the net spin, in electrons, of all the space that is nearer to it than to any other atom, so a vacancy's is shared among its neighbours. The parts by angular momentum are those within its PAW sphere, which misses much of a diffuse orbital and can take in some of a neighbour's. Places are in Å from the defect's middle. They and the axes are in the Cartesian frame of the primitive cell below. A small v is a vacancy.", "notes": ["In the search this charge was never the lowest, at any Fermi level in the gap, so it would be seen only out of equilibrium, as after light or irradiation.", "A small a of Zr is rough, and wasn't used in finding the point group. The couplings were calculated with VASP's fine grid doubled. "], "structure_in_HSE06": {"in_words": "One Sr lies on a 7-fold site of Zr, with 7 O at 2.29 to 2.55 Å. One Ti lies 0.31 Å from a 7-fold site of Zr, with 6 O at 1.85 to 2.16 Å. Those two atoms are 3.79 Å apart.", "atoms_as_element_x_y_z_spin": ["Sr 1.33 -1.31 -0.30 0.01", "Ti -1.33 1.31 0.30 -0.02", "O 0.28 2.20 0.38 0.01", "O -0.84 -0.12 -0.80 0.37", "O -0.58 0.44 1.90 0.01", "O -2.45 2.66 1.32 0.00", "O -2.08 2.45 -1.25 0.00", "O -2.92 0.05 1.04 0.00", "O 0.29 -3.20 0.44 0.00", "O 2.33 0.16 1.21 0.00", "O 0.66 -2.19 -2.42 0.00", "O 2.76 0.20 -1.62 0.00", "O 3.17 -2.67 -1.43 0.00", "O 2.72 -2.61 1.40 0.00", "O -2.73 -0.13 -1.78 0.60"]}, "spin_on_all_atoms_by_element": {"HSE06": {"O": 1.04, "Sr": 0.01, "Ti": -0.02, "Zr": -0.03}, "DD-PBE0": {"O": 1.03, "Sr": 0.01, "Ti": -0.01, "Zr": -0.02}, "r²SCAN": {"O": 1.03, "Sr": 0.01, "Ti": -0.01, "Zr": -0.02}, "PBEsol": {"O": 1.01, "Sr": 0.01, "Ti": -0.01, "Zr": -0.01}}, "isotopes": {"⁸⁷Sr": {"I": "9/2", "γ/2π_MHz/T": -1.851, "Q_barn": 0.305, "natural_abundance_percent": 7.0, "tests_on_radicals": {"with s-like spin": {"all_electron_a_in_HSE06_MHz": -405, "VASP's_error_percent": {"HSE06": -2, "r²SCAN": 24, "PBEsol": -1}}, "VASP's_error_in_b_in_HSE06_percent": 8}}, "⁴⁷Ti": {"I": "5/2", "γ/2π_MHz/T": -2.404, "Q_barn": 0.302, "natural_abundance_percent": 7.44, "tests_on_radicals": {"with pure d spin": {"all_electron_a_in_HSE06_MHz": 54.8, "VASP's_error_percent": {"HSE06": 21, "r²SCAN": -7}}, "with s-like spin": {"all_electron_a_in_HSE06_MHz": -40.1, "VASP's_error_percent": {"HSE06": -18, "r²SCAN": 28, "PBEsol": -20}}, "VASP's_error_in_b_in_HSE06_percent": 6}}, "¹⁷O": {"I": "5/2", "γ/2π_MHz/T": -5.774, "Q_barn": -0.0256, "natural_abundance_percent": 0.038, "tests_on_radicals": {"with s-like spin": {"all_electron_a_in_HSE06_MHz": -275, "VASP's_error_percent": {"HSE06": 3, "r²SCAN": 15, "PBEsol": 6}}, "with pure p spin": {"all_electron_a_in_HSE06_MHz": -58.8, "VASP's_error_percent": {"HSE06": 5, "r²SCAN": 69, "PBEsol": 19}}, "VASP's_error_in_b_in_HSE06_percent": 2}}, "⁹¹Zr": {"I": "5/2", "γ/2π_MHz/T": -3.975, "Q_barn": -0.176, "natural_abundance_percent": 11.22, "tests_on_radicals": {"with pure d spin": {"all_electron_a_in_HSE06_MHz": 241, "VASP's_error_percent": {"HSE06": 16, "r²SCAN": 58}}, "with s-like spin": {"all_electron_a_in_HSE06_MHz": -255, "VASP's_error_percent": {"HSE06": -12, "r²SCAN": -9, "PBEsol": -10}}, "VASP's_error_in_b_in_HSE06_percent": 0}}}, "about_the_shells": "No symmetry was imposed on the runs. The approximate point group has those of the crystal's operations that keep the nearby atoms within 0.07 Å (0.2 Å in a flexible network, if its bonds match), and the main spins and their couplings within 15%, in HSE06 or on a mesh if one was run. Spins and tensors are averaged over it, since the supercell and its k-point often have less symmetry than the defect. Where they split like nuclei by more than that, the group found is too low. A shell is the nuclei of one element that lie about as far from the defect's middle and whose principal values match within about 5% of the largest, by symmetry or by chance. Its values are their mean, and its place, neighbours and axis are those of one of them. Only the defect's own atoms, those with the most spin and the most strongly coupled are given, and none that lies nearly as close to the defect's image in the next cell. The values are for one frozen structure, whose spin can be gathered on fewer atoms than ESR finds. A real centre that hops or tunnels between like distortions shows their average, and one on another of the host's sites may differ.", "approximate_point_group": "C1", "shells": [{"nucleus": "⁸⁷Sr", "count": 1, "role": "the defect's own", "place_Å": "1.33 -1.31 -0.30", "from_the_nearest_atom_with_the_most_spin_Å": 4.48, "neighbours": "7 O at 2.29 to 2.55 Å", "spin_on_each_atom": {"HSE06": 0.007, "DD-PBE0": 0.007, "r²SCAN": 0.007, "PBEsol": 0.008}, "spin_in_its_sphere_in_HSE06": {"s": 0.003, "p": 0.003, "d": 0.003, "f": 0.001}, "isotropic_a_MHz": {"HSE06": -6.97, "DD-PBE0": -7.17, "r²SCAN": -10.1, "PBEsol": -7.33}, "axial_b_MHz": {"HSE06": -1.84, "DD-PBE0": -1.89, "r²SCAN": -2.02, "PBEsol": -2.11}, "principal_values_in_HSE06_MHz": [-10.7, -5.14, -5.12], "axis_of_b_in_HSE06": "0.80 -0.58 0.17", "quadrupole_coupling_eQVzz/h_MHz": {"HSE06": -81.6, "DD-PBE0": -81.8, "r²SCAN": -83.9, "PBEsol": -79.9}, "η_in_HSE06": 0.97}, {"nucleus": "⁴⁷Ti", "count": 1, "role": "the defect's own", "place_Å": "-1.33 1.31 0.30", "from_the_nearest_atom_with_the_most_spin_Å": 2.89, "neighbours": "6 O at 1.85 to 2.16 Å", "spin_on_each_atom": {"HSE06": -0.017, "DD-PBE0": -0.015, "r²SCAN": -0.015, "PBEsol": -0.009}, "spin_in_its_sphere_in_HSE06": {"s": -0.001, "p": -0.001, "d": -0.016}, "isotropic_a_MHz": {"HSE06": 2.21, "DD-PBE0": 2.13, "r²SCAN": 3.12, "PBEsol": 1.98}, "core's_part_of_a_in_HSE06_MHz": -0.9, "axial_b_MHz": {"HSE06": -0.17, "DD-PBE0": -0.18, "r²SCAN": -0.21, "PBEsol": -0.26}, "principal_values_in_HSE06_MHz": [2.46, 2.29, 1.88], "axis_of_b_in_HSE06": "0.55 0.47 0.69", "quadrupole_coupling_eQVzz/h_MHz": {"HSE06": -20.2, "DD-PBE0": -20.2, "r²SCAN": -20.7, "PBEsol": -20.2}, "η_in_HSE06": 0.37}, {"nucleus": "¹⁷O", "count": 1, "role": "the one with the most spin in HSE06", "place_Å": "-2.73 -0.13 -1.78", "neighbours": "1 O at 2.13 Å and 3 Zr at 2.15 to 2.20 Å", "spin_on_each_atom": {"HSE06": 0.597, "DD-PBE0": 0.586, "r²SCAN": 0.566, "PBEsol": 0.512}, "spin_in_its_sphere_in_HSE06": {"s": 0.013, "p": 0.51}, "isotropic_a_MHz": {"HSE06": -69.8, "DD-PBE0": -64.7, "r²SCAN": -98.8, "PBEsol": -46.2}, "core's_part_of_a_in_HSE06_MHz": 83.0, "axial_b_MHz": {"HSE06": -96.2, "DD-PBE0": -94.4, "r²SCAN": -91.6, "PBEsol": -80.5}, "principal_values_in_HSE06_MHz": [-262, 26.9, 26.0], "axis_of_b_in_HSE06": "0.79 0.23 0.57", "quadrupole_coupling_eQVzz/h_MHz": {"HSE06": -9.02, "DD-PBE0": -8.8, "r²SCAN": -8.33, "PBEsol": -7.12}, "η_in_HSE06": 0.13}, {"nucleus": "¹⁷O", "count": 1, "place_Å": "-0.84 -0.12 -0.80", "from_the_nearest_atom_with_the_most_spin_Å": 2.13, "neighbours": "1 Ti at 1.87 Å, 1 O at 2.13 Å, 1 Zr at 2.14 Å and 1 Sr at 2.53 Å", "spin_on_each_atom": {"HSE06": 0.373, "DD-PBE0": 0.374, "r²SCAN": 0.367, "PBEsol": 0.358}, "spin_in_its_sphere_in_HSE06": {"s": 0.01, "p": 0.321}, "isotropic_a_MHz": {"HSE06": -59.8, "DD-PBE0": -55.8, "r²SCAN": -74.6, "PBEsol": -41.0}, "core's_part_of_a_in_HSE06_MHz": 52.7, "axial_b_MHz": {"HSE06": -60.2, "DD-PBE0": -60.1, "r²SCAN": -58.9, "PBEsol": -54.9}, "principal_values_in_HSE06_MHz": [-180, 1.21, -0.4], "axis_of_b_in_HSE06": "0.92 -0.02 0.38", "quadrupole_coupling_eQVzz/h_MHz": {"HSE06": -5.41, "DD-PBE0": -5.43, "r²SCAN": -5.18, "PBEsol": -5.06}, "η_in_HSE06": 0.61}, {"nucleus": "¹⁷O", "count": 1, "place_Å": "-4.90 0.41 -3.28", "from_the_nearest_atom_with_the_most_spin_Å": 2.69, "neighbours": "3 Zr at 2.06 to 2.14 Å", "spin_on_each_atom": {"HSE06": 0.022, "DD-PBE0": 0.023, "r²SCAN": 0.028, "PBEsol": 0.035}, "spin_in_its_sphere_in_HSE06": {"s": 0.001, "p": 0.02}, "isotropic_a_MHz": {"HSE06": -5.44, "DD-PBE0": -5.2, "r²SCAN": -6.83, "PBEsol": -4.0}, "core's_part_of_a_in_HSE06_MHz": 3.2, "axial_b_MHz": {"HSE06": -4.06, "DD-PBE0": -4.21, "r²SCAN": -4.96, "PBEsol": -5.58}, "principal_values_in_HSE06_MHz": [-13.6, -1.45, -1.3], "axis_of_b_in_HSE06": "0.75 -0.44 0.49", "quadrupole_coupling_eQVzz/h_MHz": {"HSE06": -0.58, "DD-PBE0": -0.54, "r²SCAN": -0.4, "PBEsol": -0.34}, "η_in_HSE06": 0.68}, {"nucleus": "⁹¹Zr", "count": 1, "place_Å": "-0.97 -1.09 -2.70", "from_the_nearest_atom_with_the_most_spin_Å": 2.2, "neighbours": "7 O at 1.99 to 2.36 Å", "spin_on_each_atom": {"HSE06": -0.016, "DD-PBE0": -0.015, "r²SCAN": -0.014, "PBEsol": -0.011}, "spin_in_its_sphere_in_HSE06": {"s": -0.003, "p": -0.001, "d": -0.011}, "isotropic_a_MHz": {"HSE06": 12.4, "DD-PBE0": 11.6, "r²SCAN": 10.9, "PBEsol": 9.13}, "axial_b_MHz": {"HSE06": -0.56, "DD-PBE0": -0.52, "r²SCAN": -0.52, "PBEsol": -0.43}, "principal_values_in_HSE06_MHz": [13.2, 12.8, 11.3], "axis_of_b_in_HSE06": "-0.03 -0.56 0.83", "quadrupole_coupling_eQVzz/h_MHz": {"HSE06": -41.5, "DD-PBE0": -41.5, "r²SCAN": -41.1, "PBEsol": -41.6}, "η_in_HSE06": 0.41}, {"nucleus": "¹⁷O", "count": 1, "place_Å": "-4.42 -2.22 -2.21", "from_the_nearest_atom_with_the_most_spin_Å": 2.72, "neighbours": "3 Zr at 2.05 to 2.18 Å", "spin_on_each_atom": {"HSE06": 0.016, "DD-PBE0": 0.017, "r²SCAN": 0.021, "PBEsol": 0.026}, "spin_in_its_sphere_in_HSE06": {"p": 0.014}, "isotropic_a_MHz": {"HSE06": -2.81, "DD-PBE0": -2.66, "r²SCAN": -3.83, "PBEsol": -2.02}, "core's_part_of_a_in_HSE06_MHz": 2.38, "axial_b_MHz": {"HSE06": -3.07, "DD-PBE0": -3.18, "r²SCAN": -3.76, "PBEsol": -4.19}, "principal_values_in_HSE06_MHz": [-8.96, 0.29, 0.23], "axis_of_b_in_HSE06": "0.62 0.78 0.01", "quadrupole_coupling_eQVzz/h_MHz": {"HSE06": -0.65, "DD-PBE0": -0.62, "r²SCAN": -0.52, "PBEsol": -0.5}, "η_in_HSE06": 0.7}, {"nucleus": "⁹¹Zr", "count": 1, "place_Å": "-3.20 1.58 -2.99", "from_the_nearest_atom_with_the_most_spin_Å": 2.15, "neighbours": "7 O at 2.02 to 2.34 Å", "spin_on_each_atom": {"HSE06": -0.003, "DD-PBE0": -0.003, "r²SCAN": -0.004, "PBEsol": -0.002}, "spin_in_its_sphere_in_HSE06": {"s": -0.001, "d": -0.003}, "isotropic_a_MHz": {"HSE06": 6.5, "DD-PBE0": 6.23, "r²SCAN": 6.94, "PBEsol": 6.61}, "axial_b_MHz": {"HSE06": -0.97, "DD-PBE0": -0.98, "r²SCAN": -0.94, "PBEsol": -0.92}, "principal_values_in_HSE06_MHz": [7.74, 7.21, 4.55], "axis_of_b_in_HSE06": "0.20 0.89 -0.41", "quadrupole_coupling_eQVzz/h_MHz": {"HSE06": -25.3, "DD-PBE0": -25.4, "r²SCAN": -25.4, "PBEsol": -25.6}, "η_in_HSE06": 0.25}], "agreement_between_methods": {"about": "Each is against HSE06. The overlap is 1 − Σ|s − s′|/Σ(|s| + |s′|) over all atoms, and is 1 where their spins are the same. The counts and the mean are over the shells above that have a principal value of 5 MHz or more in HSE06, and the mean is of the changes' sizes, in the principal value whose axis lies nearest to that of HSE06's largest. DD-PBE0 has nearly HSE06's share of exact exchange in this host, so their agreement is little test.", "DD-PBE0": {"overlap_of_the_atoms'_spins": 0.99, "shells_with_the_same_sign_of_a": "7 of 7", "same_strongest_shell": true, "mean_change_in_the_largest_principal_value_percent": 3}, "r²SCAN": {"overlap_of_the_atoms'_spins": 0.97, "shells_with_the_same_sign_of_a": "7 of 7", "same_strongest_shell": true, "mean_change_in_the_largest_principal_value_percent": 16}, "PBEsol": {"overlap_of_the_atoms'_spins": 0.91, "shells_with_the_same_sign_of_a": "7 of 7", "same_strongest_shell": true, "mean_change_in_the_largest_principal_value_percent": 14}}, "host_crystal": {"space_group": "P2_1/c", "primitive_cell_Å": ["5.1534 0.0000 -0.0098", "0.0000 5.2249 0.0000", "-0.8617 0.0000 5.2606"], "supercell_matrix": [[-1, -2, -1], [1, -2, 1], [-2, 1, 1]], "nearest_image_Å": 12.5}, "run_times": ["a rough start in PBEsol or PBEsol+U, an HSE06 relaxation, and the couplings in HSE06 and then in the three other methods, in VASP (144 atoms): 13,593 s on 16 vCPUs (AMD EPYC)."]}